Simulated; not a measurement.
{"formula": "RbLa9Ir4O24", "space_group": "I4/m", "property": "relaxed structure and formation energy", "method": {"name": "r²SCAN", "program": "our DFT code", "known_error": "On oxides and halides in our tests, it missed measured formation enthalpies by 0.07 eV per atom and volumes by 1% on average. Its competing phases and elements may have used any of our builds. Put on one zero, their energies agreed within 0.13 meV per atom in nine of ten, but about one magnetic run in fifty ended in another state."}, "notes": ["A learned potential took the relaxation's first steps, and DFT finished it. No distortion of lower symmetry was looked for, except any that an order of spins or orbitals brings, so the crystal may be unstable against one.", "The values with spin–orbit coupling rest on a further run, with no atom moved and the spins started along c. All the others leave it out. In our tests on six compounds, our DFT code and VASP differed by 0.01 eV per atom on average in the coupling's effect on the formation energy.", "The hull is built from a list of measured and predicted phases of these elements, in the same method. Most of those were relaxed by a learned potential and then loosely by DFT, which in a few left the potential's cell as it was.", "In our tests the cohesive energies of 22 transition metals missed by 0.4 eV per atom on average, and a compound carries its elements' errors in proportion.", "A label such as La1 counts that element's sites, in the structure's order.", "The formation energy is relative to bcc Rb, double hcp La, fcc Ir and O₂ molecules.", "Our list of phases has no other structure of this formula, so none was compared.", "Its gap is called direct or indirect in the zone of the magnetic cell, which is twice as large as the crystal's primitive cell and folds its bands.", "Its band edges weren't searched for again with spin–orbit coupling, so its gap with that may be too wide. Its two gaps alone don't show whether spin–orbit coupling has inverted the bands.", "The magnetic orders were compared without spin–orbit coupling, which is strong on Ir, and can change which is lowest.", "r²SCAN can choose the wrong magnetic order, or give one to a crystal that really has none."], "caution": "Some of these results are doubtful; see the notes after them.", "values": {"formation_energy_eV_per_atom": -2.644, "energy_above_hull_meV_per_atom": 0, "cohesive_energy_eV_per_atom": 6.14, "band_gap_eV": 0.11, "gap_is_direct": false, "least_direct_gap_eV": 0.26, "density_g_per_cm3": 7.7, "volume_Å3_per_atom": 14.12, "magnetic_order": "antiferromagnetic", "kind_of_order_is_decided_in_this_method": true, "net_moment_μB_per_formula_unit": 0.0, "formation_energy_with_spin_orbit_eV_per_atom": -2.659, "band_gap_with_spin_orbit_eV": 0.24, "dimensions_of_bonding": 3, "is_polar": false, "nearest_neighbours_Å": {"Ir–O": 1.9, "La–O": 2.29, "Rb–O": 2.72}, "neighbours": {"Rb": "14 O (2 at 2.72, 4 at 3.26 and 8 at 3.34 Å, the nearest two 180° apart)", "La1": "6 O (2 at 2.29 and 4 at 2.48 Å) [LaO₆ octahedron]", "La2": "9 O at 2.43 to 2.84 Å", "Ir1": "6 O (2 at 1.90 and 4 at 2.03 Å) [IrO₆ octahedron, angles 78 to 102°]", "Ir2": "6 O (4 at 1.95, 1 at 1.96 and 1 at 2.02 Å) [IrO₆ octahedron]", "O1": "1 Ir at 1.96 Å, 1 Rb at 2.72 Å and 4 La at 2.84 Å", "O2": "1 Ir at 2.02 Å and 5 La (1 at 2.29 and 4 at 2.84 Å)", "O3 and O5": "1 Ir at 1.90 to 2.03 Å, 3 La at 2.43 to 2.72 Å and 1 Rb at 3.26 to 3.34 Å", "O4": "1 Ir at 1.95 Å and 3 La (1 at 2.44, 1 at 2.53 and 1 at 2.60 Å)"}, "shortest_distances_of_other_pairs_Å": {"La–Ir": 3.28, "La–La": 3.84, "Rb–La": 3.85, "Rb–Ir": 3.86}, "lowest_mixture_of_other_formulas": [{"formula": "La5Ir2O12", "space_group": "C2/m", "share_of_atoms": 0.607, "formation_energy_eV_per_atom": -2.809, "structure_is_from": "Alexandria"}, {"formula": "La2IrO6", "space_group": "P2_1/c", "share_of_atoms": 0.203, "formation_energy_eV_per_atom": -2.475, "structure_is_from": "Alexandria"}, {"formula": "Rb2La2IrO7", "space_group": "R-3c", "share_of_atoms": 0.158, "formation_energy_eV_per_atom": -2.31, "structure_is_by_analogy": true}, {"formula": "La3Ir3O11", "space_group": "Pn-3", "share_of_atoms": 0.032, "formation_energy_eV_per_atom": -2.205, "structure_is_from": "the Materials Project"}], "energy_above_that_mixture_meV_per_atom": -1}, "measured": ["Measured at an unlisted temperature: a = 7.742 Å and c = 17.798 Å (Inorganic Chemistry 45, 946, 2006; COD 4343881). The relaxed volume is 0.6% larger. In the measured cell, the relaxed fractional coordinates put every atom within 0.04 Å of its measured place.", "Measured: volume 14.04 Å³/atom (diffraction)."], "structure": {"cell": {"a": 7.729, "c": 17.964}, "sites": [["Rb", "2a", 0, 0, 0], ["La", "2b", 0, 0, 0.5], ["La", "16i", 0.1824, 0.3161, 0.3552], ["Ir", "4c", 0, 0.5, 0], ["Ir", "4e", 0, 0, 0.2603], ["O", "4e", 0, 0, 0.1512], ["O", "4e", 0, 0, 0.3728], ["O", "8h", 0.2074, 0.633, 0], ["O", "16i", 0.0602, 0.7554, 0.2656], ["O", "16i", 0.0987, 0.3675, 0.0879]], "relaxed_in": "r²SCAN", "before_relaxation": {"source": "a measured one from the Crystallography Open Database", "space_group": "I4/m", "cell": {"a": 7.742, "c": 17.798}, "sites": [["Rb", "2a", 0, 0, 0], ["La", "2b", 0, 0, 0.5], ["La", "16i", 0.1816, 0.3141, 0.3551], ["Ir", "4c", 0, 0.5, 0], ["Ir", "4e", 0, 0, 0.2594], ["O", "4e", 0, 0, 0.1506], ["O", "4e", 0, 0, 0.3712], ["O", "8h", 0.2113, 0.6347, 0], ["O", "16i", 0.0598, 0.7547, 0.2653], ["O", "16i", 0.099, 0.3657, 0.0873]]}}, "notes_on_the_results": {"notes": ["Through its 6 O, La1 shares edges with 8 La, and corners with 6 Ir. Through its 9 O, La2 shares faces with 2 La and 2 Ir, edges with 5 La and 1 Ir, and corners with 5 La and 1 Ir. Through its 6 O, Ir1 shares faces with 4 La, and corners with 6 La. Through its 6 O, Ir2 shares faces with 4 La, edges with 4 La, and a corner with 1 La. That count leaves out Rb.", "The relaxed crystal is itself among the listed phases, one from the Materials Project, and the Materials Project or the COD lists a sample in its space group.", "In its magnetic order, a distortion shifts atoms by up to 0.03 Å, which is averaged out in the structure that is given. Before that averaging, Ir2 has 6 O at 1.92 to 2.02 Å.", "Without a U, the gap in r²SCAN of a compound with moments on an open d shell can be several times too narrow.", "By the formula's charges, its Ir has four 5d electrons, and in an octahedron spin–orbit coupling usually leaves such an ion with no moment (J = 0). So the real crystal may well have no moments on Ir, and no order of them. In our tests K₂OsBr₆ and Ba₂YIrO₆ kept their moments even with the coupling, though both are really non-magnetic (Warzanowski et al., doi:10.1103/PhysRevB.108.125120, 2023; and Hammerath et al., arXiv:1707.06027, 2017)."]}, "run_times": {"relaxation_and_ground_state": ["The learned potential PET-MAD, first guess at the structure, which DFT may not use (38 atoms): 25 s on 4 vCPUs (AMD EPYC).", "Our DFT code, r²SCAN single point, 21 runs: from 11 s (38 atoms, 32 k-points, spin-polarised, light settings) to 2.9 min (76 atoms, 32 k-points, spin-polarised, light settings) on 16 vCPUs (AMD EPYC), summing to 17 min.", "Our DFT code, r²SCAN relaxation, 8 runs (spin-polarised): from 42 s (38 atoms, 75 k-points, 6 steps) to 8.1 min (76 atoms, 100 k-points, 7 steps) on 16 vCPUs (AMD EPYC), summing to 27 min.", "Our DFT code, r²SCAN single point, 3 runs (38 atoms, spin-polarised): from 32 s (75 k-points, light settings) to 2.1 min (200 k-points) on 16 vCPUs (AMD EPYC), summing to 3.9 min.", "Our DFT code, r²SCAN relaxation (38 atoms, 75 k-points, spin-polarised, 7 steps): 4.3 min on 16 vCPUs (AMD EPYC).", "Our DFT code, r²SCAN single point with band energies, 3 runs (76 atoms, spin-polarised): from 58 s (16 k-points, bands at 10 k-points) to 4.2 min (64 k-points, bands at 34 k-points) on 16 vCPUs (AMD EPYC), summing to 7.1 min.", "Our DFT code, r²SCAN+SOC single point with band energies (76 atoms, 16 k-points, bands at 10 k-points): 5.2 min on 16 vCPUs (AMD EPYC).", "Together these used 17 vCPU-hours."]}}